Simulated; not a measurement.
{"formula": "CrGeON", "space_group": "Pmc2_1", "property": "dielectric response", "method": {"name": "PBEsol+U (U = 2.8 eV on Cr) perturbation theory, at 0 K", "program": "dft", "known_error": "In our tests of PBEsol on magnetic insulators, nearly all with a U, the electronic permittivity was typically 17% above the measured one (17 crystals, whose mean errors ran from 5 to 40%), and the static one typically 15% off, mostly too high, and at worst by about 43% (19, many measured at room temperature)."}, "notes": ["The remaining notes are on the crystal's structure and ground state.", "r²SCAN can choose the wrong magnetic order, or give one to a crystal that really has none."], "caution": "The crystal's structure or ground state is in some doubt; see the notes after the results.", "structure": {"cell": {"a": 3.061, "b": 6.001, "c": 5.209}, "sites": [["Cr", "2a", 0, 0.1004, 0], ["Ge", "2b", 0.5, 0.3748, 0.4397], ["O", "2a", 0, 0.24, 0.5687], ["N", "2b", 0.5, 0.3511, 0.092]], "relaxed_in": "r²SCAN", "starting_structure": "a calculated one from the Open Quantum Materials Database"}, "values": {"static_permittivity": null, "electronic_permittivity": null, "ionic_permittivity": null, "refractive_index": null, "principal_refractive_indices": null, "birefringence": null, "reflectance_below_the_gap": null, "electronic_polarisability_Å3_per_formula_unit": null, "static_permittivity_tensor": null, "electronic_permittivity_tensor": null, "born_charges_e": null, "infrared_active_frequencies_cm-1": null, "permittivity_that_each_adds": null, "other_optical_frequencies_cm-1": null, "highest_polar_longitudinal_frequency_cm-1": null}, "ground_state": {"method": "r²SCAN", "program": "dft", "energy_above_hull_meV_per_atom": 659, "magnetic_order": "antiferromagnetic"}, "notes_on_the_results": {"notes": ["No permittivity is given. In r²SCAN the gap is under 0.3 eV, so the crystal was relaxed again in PBEsol+U, with a U of 2.8 eV on Cr. These results are for that crystal, and the structure that is given is the one from which it began. The new cell is 3.7% larger, and its gap on the k-mesh is 0.01 eV. In PBEsol+U the crystal has no gap, so it screens a steady field completely.", "The remaining notes are on the crystal's structure and ground state.", "The crystal's relaxation moved far from the starting structure.", "Without a U, the gap in r²SCAN of a compound with moments on an open d shell can be several times too narrow."]}, "run_times": {"this_property": ["r²SCAN+U single point, 4 runs (16 atoms, spin-polarised): from 14 s (48 k-points) to 14 s (36 k-points, light settings) on 4 vCPUs (AMD EPYC), summing to 56 s.", "r²SCAN+U single point, 2 runs (16 atoms, spin-polarised): 15 s (256 k-points) and 17 s (192 k-points) on 16 vCPUs (AMD EPYC).", "r²SCAN+U search for the lowest filling of the orbitals, 2 runs (16 atoms, 3×3×3 k-mesh, spin-polarised, light settings): 20 s each on 4 vCPUs (AMD EPYC).", "r²SCAN+U relaxation (16 atoms, 90 k-points, spin-polarised, 7 steps): 21 s on 16 vCPUs (AMD EPYC).", "PBEsol+U single point, 4 runs (16 atoms, spin-polarised): from 9 s (36 k-points, light settings) to 13 s (48 k-points) on 4 vCPUs (AMD EPYC), summing to 45 s.", "PBEsol+U single point (16 atoms, 432 k-points, spin-polarised): 18 s on 16 vCPUs (AMD EPYC).", "PBEsol+U search for the lowest filling of the orbitals, 2 runs (16 atoms, 3×3×3 k-mesh, spin-polarised, light settings): 12 to 14 s each on 4 vCPUs (AMD EPYC).", "PBEsol+U relaxation, 2 runs (16 atoms, spin-polarised): 14 s (200 k-points, 2 steps) and 17 s (90 k-points, 7 steps) on 16 vCPUs (AMD EPYC).", "PBEsol+U single point with band energies, 3 runs (16 atoms, 432 k-points, spin-polarised): from 18 s (bands at 24 k-points) to 73 s (bands at 593 k-points) on 16 vCPUs (AMD EPYC), summing to 2.4 min.", "Together these used 77 vCPU-minutes."]}}